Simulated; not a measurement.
{"formula": "ScInTe3", "space_group": "Cmc2_1", "property": "point defect", "of": {"defect": "Zr on Sc's site"}, "method": {"name": "r²SCAN+rVV10 supercell at one k-point, searched from several starting structures in PBEsol, corrected for its size, and set against HSE06's band edges", "program": "VASP 6.6.1, with our DFT code for the band edges and the permittivity, and pydefect 0.10.1 for the correction", "known_error": "Twenty donors' levels were 0.15 eV from measured ones on average, but the seven deeper than 0.1 eV were 0.4 off and the worst 1.4; formation energies were 0.5 eV off for Schottky and Frenkel pairs, nearly all in halides, and a like calculation of neutral oxygen vacancies was 0.8 eV off."}, "notes": ["Charges from +1 to −1 were calculated, in a supercell of 50 atoms whose images lie 11.1 Å apart. There, at one mean-value k-point, away from Γ, VASP relaxed ten defect structures with PBEsol, and then, with r²SCAN+rVV10, the best at each charge that the defect held. A relaxation stops, often at its first step in the second functional, once it is predicted to gain under 4 meV more in the first or 8 meV in the second, and that gain is counted. One that runs out of steps may have up to 50 meV left. The size correction (after Kumagai and Oba) uses a static permittivity of 9.3 to 18.2 by axis.", "Only the nearest neighbours are listed, so longer bonds may be left out.", "The remaining notes are on the crystal's structure and ground state.", "Without spin–orbit coupling, a narrow gap in r²SCAN+rVV10 of a compound of Sb, Te, Hg or Tl can be too wide as well as too narrow.", "With spin–orbit coupling a gap in r²SCAN+rVV10 is usually too narrow, so it needn't be nearer the real one than the gap without."], "caution": "Some of these results are doubtful; see the notes after them.", "structure": {"cell": {"a": 4.281, "b": 21.829, "c": 7.065}, "sites": [["Sc", "4a", 0, 0.1675, 0], ["In", "4a", 0, 0.3809, 0.0804], ["Te", "4a", 0, 0.0582, 0.7542], ["Te", "4a", 0, 0.2683, 0.2816], ["Te", "4a", 0, 0.3964, 0.695]], "relaxed_in": "r²SCAN+rVV10", "starting_structure": "a calculated one from the Alexandria database"}, "values": {"host_band_gap_eV": 1.16, "stable_charges": [1, 0], "transition_levels": [{"charges": "+1/0", "above_valence_band_eV": 0.89, "below_conduction_band_eV": 0.27}], "formation_energy_with_fermi_level_at_valence_band_top_eV": {"+1": 0.09, "0": 0.98}, "formation_energy_with_fermi_level_in_mid_gap_eV": 0.67, "growth_for_these_energies": {"favours_the_defect": "most", "chemical_potentials_from_elements_at_0_K_eV": {"Zr": -2.62, "Sc": -3.19}, "in_equilibrium_with": ["the phases into which the crystal would decompose, in its place", "solid In₂Te₃ from our own calculations", "solid Sc₂Te₃ from the Materials Project", "solid In₇Te₁₀ from the Materials Project", "solid ZrTe₂ from the Materials Project"]}, "unpaired_electrons": {"+1": 0, "0": 1}}, "ground_state": {"method": "r²SCAN+rVV10", "program": "our DFT code", "energy_above_hull_meV_per_atom": 18, "magnetic_order": "none"}, "notes_on_the_results": {"notes": ["Aligned by the mean electrostatic potential, HSE06's valence-band top lies 0.19 eV below r²SCAN+rVV10's, and its conduction-band bottom 0.23 eV above r²SCAN+rVV10's, whose gap is 0.74 eV with the supercell's settings. These values leave out spin–orbit coupling, which narrows the ground state's gap by 0.27 eV. Unless it is said below, a deep level stays put while those edges move, so its depth changes by that edge's shift.", "At a charge of 0 the electron has a wide orbital made of the band's own states, so that electron's energy is counted from the conduction-band bottom, and moves with it from r²SCAN to HSE06.", "At a charge of +1, it has 6 Te at 2.89 to 2.98 Å, where Sc had 6 Te at 2.90 to 2.99 Å. At a charge of 0, with one unpaired electron and 55% of the atoms' spin on one Zr, it has 6 Te at 2.89 to 3.00 Å, where Sc had 6 Te at 2.90 to 2.99 Å.", "These energies put the crystal 18 meV per atom above its competing phases of other formulas, which is within the functional's error, so it is taken as level with them, which narrows the chemical potentials' range or fixes them.", "The following capture's numbers are only for information, and aren't settled, since a carrier has a wide orbital, which so small a cell confines. At a charge of 0 the defect can capture a hole from the valence-band top, which frees 0.89 eV. The atoms then move, by 2.3 amu^½ Å in mass-weighted distance, and give 0.10 eV to phonons, so the emission peaks at 0.79 eV. Of that relaxation, 0.06 eV is the correction for the cell's size, mostly for the ions' polarisation beyond it. The motion and its forces are only those within the cell. They relax too little within the cell for the phonons' energy to be told from noise, but by a classical estimate the band is 0.17 eV wide at half its height at 300 K. As it came, that energy is 18 meV, for a Huang–Rhys factor of 5.5, which is only for information. The two states' parabolas cross 1.5 eV up, which is the classical barrier to capture without light. Any error in HSE06's gap passes into these energies.", "Where Zr has a partly filled d or f shell, its levels are less sure, since r²SCAN misplaces such a shell. At a charge of −1 the extra electrons spread widely from each of the search's usual starting structures that settled in PBEsol, whose conduction band lies too low. So four distorted starting structures were relaxed again at a k-point where that band lies 0.18 eV higher. None gave a settled structure with those electrons localised in the gap. A DX centre isn't ruled out.", "With the Fermi level at the valence-band top, the formation energy is 2.31 eV at a charge of −1. By these runs that charge is never stable, and in a larger cell the defect may not keep it."]}, "run_times": {"this_property": ["Our DFT code, r²SCAN single point, 2 runs (10 atoms): 9 s (36 k-points) and 17 s (120 k-points) on 4 vCPUs (AMD EPYC 9R45).", "Our DFT code, r²SCAN single point with band energies (10 atoms, 60 k-points, bands at 103 k-points): 14 s on 16 vCPUs (AMD EPYC).", "Our DFT code, r²SCAN single point with band energies, 2 runs (10 atoms): 17 s (60 k-points, bands at 16 k-points) and 19 s (80 k-points, bands at 4 k-points) on 4 vCPUs.", "Our DFT code, HSE06 single point (10 atoms, 80 k-points): 1.8 min on 32 vCPUs (AMD EPYC).", "Our DFT code, r²SCAN DFPT Γ-point phonons, permittivity and Born charges with their ground state (10 atoms, 60 k-points, 240-point k-mesh for the density and further k-points of its own for the field's response): 16 min on 4 vCPUs (Intel Xeon Platinum 8488C).", "pydefect, finite-size charge corrections, 12 runs: 2 to 3 s each on 4 vCPUs, summing to 25 s.", "Its runs, timed or not, include those on the perfect crystal, and any on an element, but not those behind its hull of competing phases."]}}